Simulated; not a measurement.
{"formula": "K3GaH6", "space_group": "Cmc2_1", "property": "refractive index and optical absorption", "method": {"name": "r²SCAN by independent particles, moved to HSE06's gap, without excitons, local fields, phonons or spin–orbit coupling", "program": "dft", "known_error": "In our tests on 54 crystals with direct gaps over 1.2 eV, it missed the refractive index measured below the gap by 3% on average, while Abbe numbers were about a quarter too high, and absorption near the edge was often only half the measured."}, "notes": ["The remaining notes are on the crystal's structure and ground state.", "The gap in r²SCAN is typically 20 to 30% too narrow, by our tests."], "caution": "The crystal's structure or ground state is in some doubt; see the notes after the results.", "values": {"refractive_index_at_long_wavelengths": 1.64, "electronic_permittivity": 2.7, "refractive_index_at_589_nm": 1.68, "refractive_index_at_589_nm_by_polarisation": {"along a": 1.69, "along b": 1.69, "along c": 1.68}, "birefringence_at_long_wavelengths": 0.004, "birefringence_at_589_nm": 0.006, "abbe_number": 23, "onset_of_direct_absorption_at_1_per_μm_eV": 4.59, "onset_above_band_gap_eV": 0.16, "onset_of_direct_absorption_at_10_per_μm_eV": 4.86, "direct_absorption_at_589_nm_per_μm": 0, "efficiency_of_an_ideal_solar_cell_0.5_μm_thick_by_direct_absorption_percent": 0.0}, "structure": {"cell": {"a": 12.593, "b": 7.497, "c": 7.393}, "sites": [["K", "4a", 0, 0.0592, 0], ["K", "8b", 0.208, 0.2954, 0.479], ["Ga", "4a", 0, 0.4422, 0.7864], ["H", "4a", 0, 0.3258, 0.6063], ["H", "4a", 0, 0.3503, 0.2522], ["H", "8b", 0.1025, 0.3856, 0.8981], ["H", "8b", 0.1692, 0.0072, 0.2324]], "relaxed_in": "r²SCAN", "starting_structure": "a calculated one from the Alexandria database"}, "ground_state": {"method": "r²SCAN", "program": "dft", "energy_above_hull_meV_per_atom": 27, "magnetic_order": "none"}, "notes_on_the_results": {"notes": ["Every transition is moved up by 0.60 eV, which makes the least direct gap 4.48 eV, as in HSE06. The band gap in HSE06 is 4.44 eV, and without phonons nothing is absorbed between the two.", "The transition across r²SCAN's least direct gap, at Γ, is weak: its Kane energy 2|p|²/m is 0.23 eV, as a mean over polarisations (0.69 along a, 0.00 along b and 0.00 along c). That is summed over the 2 transitions within about 0.03 eV of the lowest. The first transition at that point whose mean Kane energy is 1 eV or more lies 0.18 eV higher.", "Some polarisation reaches 1 per μm at 4.52 eV, and at 4.65 eV all of them do, a spread of 0.13 eV. By axis, it is first reached at 4.52 eV along a, 4.65 eV along b and 4.61 eV along c.", "Up to 11 eV, the mean ε₂, smoothed by 0.1 eV, has peaks of 2.3 at 5.5 eV and 4.5 at 8.1 eV.", "The onsets share the error of HSE06's gap. In our tests on crystals other than halides to which it gave 4 to 6 eV, HSE06 missed 14 measured band gaps by 0.4 eV on average, nearly always too narrow, and 28 edges of absorption by as much, either way.", "The remaining notes are on the crystal's structure and ground state.", "The crystal's relaxation moved far from the starting structure."]}, "run_times": {"this_property": ["HSE06 single point with band energies (20 atoms, 3×3×3 k-mesh, bands at 8 k-points): 14 s on 16 vCPUs (AMD EPYC).", "r²SCAN single point with independent-particle optics (20 atoms, 60 k-points, 30-point k-mesh for the optics, 116 bands, k·p interpolation between the k-points): 64 s on 4 vCPUs (Intel Xeon).", "r²SCAN single point with independent-particle optics (20 atoms, 60 k-points, 1 k-point for the optics, 39 empty bands): 38 s on 4 vCPUs (Intel Xeon).", "Together these used 11 vCPU-minutes."]}}